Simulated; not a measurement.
{"formula": "La2O3", "space_group": "Ia-3", "property": "Seebeck coefficient against doping and temperature", "of": {"carriers": "holes"}, "method": {"name": "Boltzmann equation at a constant relaxation time, on r²SCAN's bands with spin–orbit coupling", "program": "The DFT code and BoltzTraP2 26.3.1", "known_error": "In our only tests with gaps over 1 eV in r²SCAN, on three oxides and TiCoSb, whose gaps reach 2.2 eV, it fell short of all 14 measured coefficients, typically by a third. Our checks add no k-points between the lines that a note describes, so a value can occasionally be off by several times what they show, above all where many bands cross near an edge, as in a supercell."}, "notes": ["Each mass is that of one parabolic band with as many holes and the same conductivity or Seebeck coefficient.", "While one sign of carrier conducts, the coefficient depends on how the relaxation time changes with energy, and not on its length. The second set of values has scattering in proportion to the density of states, which in doped crystals missed measurements by more, nearly always falling short, and sometimes had the wrong sign.", "Doping only moves the Fermi level in the static crystal's bands, which is crude at 10²¹ per cm³. Phonon drag and polarons are left out, and whether the crystal can be so doped or so heated isn't calculated.", "The remaining notes are on the crystal's structure and ground state.", "The gap in r²SCAN is typically 20 to 30% too narrow, by our tests."], "caution": "Some of these results are doubtful; see the notes after them.", "structure": {"cell": {"a": 11.379}, "sites": [["La", "8a", 0, 0, 0], ["La", "24d", 0.2789, 0, 0.25], ["O", "48e", 0.102, 0.1393, 0.6285]], "relaxed_in": "r²SCAN", "starting_structure": "a calculated one from the Materials Project"}, "values": {"net_doping_per_cm3": [1e+18, 1e+19, 1e+20, 1e+21], "seebeck_coefficient_microvolt_per_K": {"300 K": [606, 409, 222, 80], "600 K": [738, 540, 344, 165], "900 K": [816, 618, 421, 231]}, "seebeck_coefficient_with_scattering_by_density_of_states_microvolt_per_K": {"300 K": [529, 332, 143, -10], "600 K": [656, 458, 261, 73], "900 K": [730, 531, 333, 139]}, "conductivity_over_relaxation_time_1e18_per_ohm_m_s": {"300 K": [0.0077, 0.076, 0.69, 3.8], "600 K": [0.0029, 0.028, 0.27, 2.1], "900 K": [0.0015, 0.015, 0.15, 1.3]}, "fermi_level_below_the_valence_band_top_eV": {"300 K": [-0.12, -0.06, 0.0, 0.09], "600 K": [-0.34, -0.22, -0.1, 0.03], "900 K": [-0.59, -0.41, -0.23, -0.04]}, "conductivity_mass_in_electron_masses": {"300 K": [3.7, 3.7, 4.1, 7.4], "600 K": [9.9, 9.9, 10, 14], "900 K": [19, 19, 19, 22]}, "seebeck_mass_in_electron_masses": {"300 K": [2.4, 2.4, 2.5, 2.8], "600 K": [3.3, 3.3, 3.4, 3.5], "900 K": [4.1, 4.1, 4.1, 4.2]}, "highest_power_factor_over_relaxation_time_1e10_W_per_m_K2_s": {"300 K": 3.8, "600 K": 5.7, "900 K": 6.9}, "doping_at_that_power_factor_per_cm3": {"300 K": 2e+20, "600 K": 8e+20, "900 K": 1e+21}, "seebeck_coefficient_at_that_power_factor_microvolt_per_K": {"300 K": 162, "600 K": 184, "900 K": 231}, "gap_of_these_bands_eV": 3.87}, "ground_state": {"method": "r²SCAN", "program": "dft", "energy_above_hull_meV_per_atom": 0, "magnetic_order": "none"}, "notes_on_the_results": {"notes": ["The bands have a gap of 3.87 eV, against a gap of 3.88 eV without spin–orbit coupling. r²SCAN puts empty f bands too low and filled ones too high, so these results would be unreliable if the narrow f bands of La lay near a band edge, which this calculation doesn't tell.", "Within 0.3 eV of their top, the valence bands have maxima at H (one valley), at Γ (one valley, 0.12 eV lower), at N (6 valleys, 0.13 eV lower), at Γ (one valley, 0.18 eV lower) and further off at other points. Valleys with a barrier of under 15 meV between them count as one. Where two bands cross, the interpolation can make the crossing look like a valley.", "The sums count the calculated bands' states within 1.2 eV of the band edges, with BoltzTraP2's limit on the Fermi function's argument (fd._FD_XMAX) set to 60. For the second set, our script finds the mean squared velocity at each energy in bins of 0.005 meV, on up to eight randomly shifted k-meshes.", "BoltzTraP2 interpolated the bands from 149 k-points that symmetry leaves distinct, and misses further points near the edges by about 1 meV. The crystal's lattice planes lie up to 8.0 Å apart, so each k-point near a band edge was put on a line of 16 across the zone, at right angles to those planes. As a check, the sums were repeated with lines of half as many, with other random shifts. That changes the given tables of Seebeck coefficients and conductivities by 3% or less, with a coefficient's size taken as at least 86 μV/K and at most 500.", "The highest power factor is sought among the dopings of 10¹⁷ to 10²¹ per cm³ that give the coefficient the carriers' own sign, and leave the Fermi level within 0.5 eV of the gap. At 900 K it is still rising at one of those limits."]}, "run_times": {"this_property": ["r²SCAN+SOC single point with band energies, 5 runs (40 atoms, 3×3×3 k-mesh): from 30 s (bands at 2 k-points) to 14 min (bands at 64 k-points) on 16 vCPUs, summing to 23 min.", "BoltzTraP2, band interpolation and Boltzmann transport, 2 runs (40 atoms, 48 bands): 32 s (49 irreducible k-points) and 40 s (149 irreducible k-points) on 4 vCPUs (AMD EPYC).", "BoltzTraP2, band interpolation and search for valleys (40 atoms, 48 bands, 27 irreducible k-points): 2 s on 4 vCPUs (AMD EPYC).", "Together these used 6.2 vCPU-hours."]}}